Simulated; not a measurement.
{"formula": "KHTeO3", "space_group": "P-1", "property": "relaxed structure and formation energy", "method": {"name": "r²SCAN", "program": "dft", "known_error": "On oxides and halides in our tests, it missed measured formation enthalpies by 0.07 eV per atom and volumes by 1% on average. Its competing phases and elements may have used any of our builds. Put on one zero, their energies agreed within 0.13 meV per atom in nine of ten, but about one magnetic run in fifty ended in another state."}, "notes": ["The values with spin–orbit coupling rest on a further run, with no atom moved. All the others leave it out.", "The hull is built from a list of measured and predicted phases of these elements, in the same method. Most of those were relaxed by a learned potential and then loosely by DFT, which in a few left the potential's cell as it was.", "A label such as O1 counts that element's sites, in the structure's order.", "The formation energy is relative to bcc K, H₂ molecules, trigonal Te and O₂ molecules.", "Our list of phases has no other structure of this formula, so none was compared.", "The gap in r²SCAN is typically 20 to 30% too narrow, by our tests."], "caution": "Some of these results are doubtful; see the notes after them.", "structure": {"cell": {"a": 5.624, "b": 6.772, "c": 6.655, "alpha": 118.25, "beta": 115.81, "gamma": 80.6}, "sites": [["K", "2i", 0.0673, 0.313, 0.2099], ["H", "2i", 0.4462, 0.597, 0.8504], ["Te", "2i", 0.3579, 0.0959, 0.6993], ["O", "2i", 0.2616, 0.3604, 0.6749], ["O", "2i", 0.2923, 0.9268, 0.2758], ["O", "2i", 0.4783, 0.247, 0.0711]], "relaxed_in": "r²SCAN", "before_relaxation": {"source": "a calculated one from the Alexandria database", "space_group": "P-1", "cell": {"a": 5.925, "b": 6.136, "c": 6.62, "alpha": 114.54, "beta": 113.78, "gamma": 90.22}, "sites": [["K", "2i", 0.0893, 0.3793, 0.2209], ["H", "2i", 0.4281, 0.583, 0.8339], ["Te", "2i", 0.3676, 0.0785, 0.7009], ["O", "2i", 0.2371, 0.3365, 0.6402], ["O", "2i", 0.3007, 0.8507, 0.2595], ["O", "2i", 0.4536, 0.2467, 0.0627]]}}, "values": {"formation_energy_eV_per_atom": -1.367, "energy_above_hull_meV_per_atom": 9, "cohesive_energy_eV_per_atom": 3.7, "band_gap_eV": 3.78, "gap_is_direct": false, "least_direct_gap_eV": 4.01, "density_g_per_cm3": 3.57, "volume_Å3_per_atom": 16.73, "magnetic_order": "none", "formation_energy_with_spin_orbit_eV_per_atom": -1.358, "band_gap_with_spin_orbit_eV": 3.76, "least_direct_gap_with_spin_orbit_eV": 3.99, "dimensions_of_bonding": 3, "is_polar": false, "nearest_neighbours_Å": {"H–O": 1.0, "Te–O": 1.85, "K–O": 2.67}, "neighbours": {"K": "6 O at 2.67 to 3.08 Å", "H": "1 O at 1.00 Å, facing 1 O at 1.65 Å (O–H···O 166°)", "Te": "4 O (3 at 1.85 to 2.00 and 1 at 2.36 Å)", "O1": "1 H at 1.65 Å (bonded to another atom), 1 Te at 1.85 Å and 2 K at 2.67 and 2.68 Å", "O2": "2 Te at 1.89 and 2.36 Å (102° apart) and 2 K at 2.75 and 2.86 Å", "O3": "1 H at 1.00 Å, 1 Te at 2.00 Å and 2 K at 2.74 and 3.08 Å"}, "shortest_distances_of_other_pairs_Å": {"K–K": 3.79}, "lowest_mixture_of_other_formulas": [{"formula": "K2Te2O5", "space_group": "P2_1/c", "share_of_atoms": 0.75, "formation_energy_eV_per_atom": -1.487, "structure_is_from": "the Materials Project"}, {"formula": "H2O", "space_group": "Cmc2_1", "share_of_atoms": 0.25, "formation_energy_eV_per_atom": -1.045, "structure_is_from": "the Materials Project"}], "energy_above_that_mixture_meV_per_atom": 9}, "notes_on_the_results": {"notes": ["DFT reaches this structure both by itself and after a learned potential has taken the relaxation's first steps. No distortion of lower symmetry was looked for, except any that an order of spins or orbitals brings, so the crystal may be unstable against one.", "The crystal's relaxation moved far from the starting structure.", "Through its 4 O, Te shares an edge with 1 Te. That count leaves out K.", "No moments survive from a start with parallel spins.", "The band gap is indirect, from Γ to the zone-boundary point k = (0.5, 0.5, −0.5). The least direct gap lies at the zone-boundary point k = (0.5, 0.5, −0.5). Here k is in the reciprocal axes of the conventional cell."]}, "run_times": {"relaxation_and_ground_state": ["The learned potential PET-MAD, first guess at the structure, which DFT may not use (12 atoms): 14 s on 4 vCPUs (Intel Xeon).", "r²SCAN single point, 3 runs (12 atoms): from 8 s (36 k-points) to 15 s (48 k-points, spin-polarised) on 4 vCPUs (Intel Xeon), summing to 34 s.", "r²SCAN single point (12 atoms, 210 k-points): 17 s on 16 vCPUs (Intel Xeon).", "r²SCAN relaxation, 3 runs (12 atoms): from 8 s (36 k-points, 2 steps) to 14 s (36 k-points, 15 steps) on 16 vCPUs (Intel Xeon), summing to 33 s.", "r²SCAN single point with band energies (12 atoms, 48 k-points, bands at 197 k-points): 13 s on 16 vCPUs (Intel Xeon).", "r²SCAN single point with band energies (12 atoms, 48 k-points, bands at 14 k-points): 10 s on 4 vCPUs (Intel Xeon).", "r²SCAN+SOC single point with band energies (12 atoms, 36 k-points, bands at 14 k-points): 9 s on 16 vCPUs (Intel Xeon).", "Together these used 23 vCPU-minutes."]}}